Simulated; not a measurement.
{"defect": "a vacancy of O", "place": "2.0 Å from the electrode's outer plane at interface 2", "stack": "amorphous HfO₂ between TaN(001) electrodes with 4.8 more O per nm²", "series": ["A vacancy of O, in a stack of amorphous HfO₂ between TaN(001) electrodes with 4.8 more O per nm², by its depth", "A vacancy of O at the interface, for amorphous HfO₂ between electrodes, by the electrode"], "model": "The clean cell has 313 atoms and an area of 126 Å², with sides of 11.2 and 11.2 Å. It repeats the electrode and the oxide with no vacuum, so it's a shorted capacitor with two interfaces, whose outer planes of metal are 19.8 Å apart. The electrode is 5 atomic planes of stoichiometric rock-salt TaN(001). It has r²SCAN's lattice. The oxide has 6 O atoms beyond its formula for each interface. So thin a glass lies partly in layers along the electrodes. The learned potential PET-MAD melted the oxide and cooled it over 19 ps to its bulk's density, with springs that kept the electrode whole and the layers from mixing. r²SCAN took the lowest of 3 such stacks, tried 14 local disturbances on it (none of the last round lowered it by over 0.06 eV), and relaxed its atoms and period. It is one model, and a real interface has many structures. A barrier comes from a straight line through the oxide's inner potentials, extended towards the metal, though in a glass they can bend. ", "method": "Plane-wave PAW DFT, with waves that fade out about a cutoff of 510 eV and end at 561, a shifted 2×2×1 k-mesh and 0.2 eV of Gaussian smearing, extrapolated to none. The meta-GGA r²SCAN relaxed all the atoms. The screened hybrid HSE06, the meta-GGA LAK and the GGA PBEsol are single points on its structures. Each functional's last run had a search for lower electronic states, and a free spin unless a note says otherwise. A hybrid gives the oxide the widest gap of these, and is the least suited to the metal. The learned potential PET-MAD relaxed 8 starts at this site. r²SCAN relaxed 1 of the resulting forms. Before r²SCAN's lowest form was chosen, another learned potential relaxed 64 distortions of the best so far, and r²SCAN relaxed 3 of the new forms that it gave. The lattice is the clean stack's. Every formation energy includes r²SCAN's step to a 4×4×1 mesh, which is −0.01 eV. The oxide's band edges are its bulk's in the same functional, lined up by the potential at its inner atoms. A glass's lie in the tails of its bands. The cell is neutral, so any charge on the defect comes from the electrodes, whose Fermi level sets it. Every value is for this cell's 8.0 × 10¹³ defects per cm², with no correction to a lone defect. Inside the oxide that density favours smaller charges, lowers a positive defect's levels and raises a negative one's. No value has vibrations or temperature.", "known_errors": "Against 10 measured barriers for electrons, in stacks with stoichiometric interfaces, HSE06 was 1.34 eV off on average (42% of their size), mostly too low. That failed our check, as it did no better between like cases than predicting no change. Against 8 measured barriers for electrons, in stacks with oxidised interfaces, HSE06 was 0.80 eV off on average (25% of their size), mostly too low. That failed our check, as it did no better between like cases than predicting no change. A defect's shift of the barrier had the measured sign in 9 of 9 cases in HSE06, as a median over sites, though 7 of those medians were under 0.1 eV. No formation energy or size of a shift was checked. Where this model's barriers differ from a real gate's, a defect inside the oxide can take another charge there, and its energy differs by about its charge times that. In r²SCAN, doubling the cell's area (at one k-point) lowered the formation energies of charged defects inside the oxide by 0.07 to 0.21 eV in HfO₂ (four cases, averaging 3.5% of their mean size) and by 0.4 to 0.5 eV in SiO₂ (three, 23%). It moved two in amorphous Al₂O₃ by −0.1 and +0.7 eV, the second of which had rebuilt the small cell's glass, and two at an interface by up to 0.06 eV. A harder search, from other random starts, agreed within 0.02 eV in 22 of 23 sampled cases, and lowered one O vacancy in a glass by 1.4 eV (23%). Both used only PET-MAD. Further starts from another learned potential lowered 5 of 50 cases by over 0.1 eV, by a median of 0.4 eV (19%) and up to 4.8, and the method says whether this case had those. No search annealed, so a lower form can still be missed, above all in a glass.", "notes": ["In r²SCAN N7 has left its own site and taken the O's, so the values include that move, and the vacancy is no longer at the place given.", "The barrier's shift is this form's, and not the defect's in general. In r²SCAN another form, in which no atom has left its site, is 0.42 eV higher, and at this cell's density shifts it by −0.16 eV instead of −0.04."], "conventions": "A formation energy exchanges atoms with O₂ molecules. Edges and peaks count from the Fermi level, and the near atoms' places from the defect, with z rising through the oxide from interface 1 to 2. The barrier runs from the Fermi level to the oxide's conduction edge. The bands' shift fades towards a far electrode because the two are shorted. The barrier's shift follows that of the bands back to the nearer interface, and a positive one raises the electrode's effective work function. A peak is one in the density of Kohn–Sham states on the oxide's atoms near the defect, between −5 and +2.8 eV, and isn't a charge transition level. An orbital of both spins that lay wholly on those atoms would count as two states. The energy of moving this site's O atom elsewhere is the vacancy's formation energy plus that of the O in its new place, in a separate cell with r²SCAN's structure, so the two don't interact. A negative scavenging energy means that the electrode's interior would take it. An O that is added at the interface often takes another's site and pushes that one along it or into the oxide, so its energy depends on this model's structure.", "the_site_in_the_clean_stack_in_r²SCAN": [{"atom": "O308", "bonds_angstrom": ["Hf 2.08", "Ta 2.11", "Hf 2.25"], "bader_charge": -1.35}], "formation_energy_eV": {"HSE06": 4.77, "LAK": 4.82, "r²SCAN": 5.03, "PBEsol": 5.0}, "scavenging_energies_eV": {"in a vacancy of N that the electrode already has": {"HSE06": 3.22, "LAK": 3.18, "r²SCAN": 3.12, "PBEsol": 3.06}}, "moving_its_O_to_the_nearer_interface_eV": {"HSE06": 2.23, "LAK": 1.93, "r²SCAN": 2.17, "PBEsol": 2.51}, "shift_of_that_barrier_eV": {"HSE06": -0.07, "LAK": -0.05, "r²SCAN": -0.04, "PBEsol": -0.03}, "agreement_of_the_functionals": {"formation_energy": "the same sign in all, with a spread of 0.26 eV, or 5% of its mean size", "shift_of_the_barrier": "the same sign in all, with a spread of 0.04 eV"}, "relaxed_structure": {"r²SCAN": {"bonds_angstrom": {"Hf178": {"O312": 2.06, "O137": 2.07, "O232": 2.13, "O261": 2.13, "N7": 2.19, "N8": 2.23, "O248": 2.34}, "Ta12": {"N7": 1.9, "N18": 2.14, "N2": 2.2, "N8": 2.21, "N30": 2.42}, "Hf208": {"O177": 1.97, "O289": 2.13, "O210": 2.15, "O160": 2.18, "N7": 2.19, "O248": 2.27, "O205": 2.37}}, "distances_across_the_vacancy_angstrom": {"Hf178–Ta12": {"now": 3.18, "clean": 3.29}, "Ta12–Hf208": {"now": 3.54, "clean": 3.5}, "Hf178–Hf208": {"now": 3.43, "clean": 3.51}}, "new_bonds_between_host_atoms_angstrom": {"N7–Hf178": 2.19}, "broken_bonds_angstrom": {"N7–Ta19": 3.53, "N7–Ta25": 3.58, "N7–Ta26": 4.59, "N7–Ta41": 4.29}, "largest_move_of_a_host_atom_angstrom": {"within 5 Å": 2.67, "beyond": 0.11}, "near_atoms_angstrom": {"N7": [0.12, 0.01, 0.03], "Ta12": [0.18, 0.4, 1.89], "Hf178": [-2.02, 0.16, -0.4], "Hf208": [0.64, -1.99, -0.68], "O248": [-1.52, -2.1, -0.02], "N8": [-1.98, -0.06, 1.81], "O137": [-1.33, -1.82], "O289": [2.47, -1.21, 0.08], "O210": [1.42, -0.77, -2.27], "O278": [1.29, 1.94, -1.75], "O261": [-1.8, -0.87, -2.26], "Hf252": [0.03, 0.59, -2.97], "Hf283": [2.78, 0.58, -1.11], "N18": [2.28, 0.77, 2.13], "O312": [-2.61, 2.05, 0.17], "N2": [-0.41, 2.49, 2.23], "Ta19": [-1.72, -2.21, 2.07], "O177": [0.81, -3.72, 0.25], "O160": [-0.36, -3.36, -2.05], "O232": [-4.0, -0.53, -0.04], "N30": [0.11, 0.34, 4.31], "O205": [2.29, -3.24, -1.85]}}}, "other_minima_without_the_electronic_search": {"r²SCAN": [{"eV_higher": 0.42}, {"eV_higher": 0.52}, {"eV_higher": 1.32}]}, "electrons": {"HSE06": {"oxide_edges_nearest_the_defect_in_the_clean_stack_eV": {"valence": -4.04}, "those_edges_as_the_layer_of_defects_shifts_them_eV": {"valence": -4.12, "conduction": 1.43}, "peaks_that_it_adds_in_that_gap": [{"eV": -3.74, "state": "filled", "states_on_the_near_atoms": 0.4, "mostly_on": ["O248", "O137", "O278"]}], "bader_electrons_gained_by_the_electrode": 1.19, "bader_charges": {"Hf178": 2.66, "Ta12": 1.98, "Hf208": 2.69}, "their_changes_from_the_clean_stack": {"Hf178": -0.04, "Ta12": -0.06, "Hf208": -0.05}, "spin_on_the_near_atoms_muB": 0.0, "shift_of_the_oxide's_bands_eV_by_distance_from_that_interface": {"5 Å": -0.08, "8 Å": -0.06, "10 Å": -0.05, "13 Å": -0.05, "15 Å": -0.04}}, "LAK": {"oxide_edges_nearest_the_defect_in_the_clean_stack_eV": {"valence": -3.45}, "those_edges_as_the_layer_of_defects_shifts_them_eV": {"valence": -3.51, "conduction": 1.07}, "peaks_that_it_adds_in_that_gap": "none found", "bader_electrons_gained_by_the_electrode": 1.21, "bader_charges": {"Hf178": 2.68, "Ta12": 2.03, "Hf208": 2.7}, "their_changes_from_the_clean_stack": {"Hf178": -0.04, "Ta12": -0.06, "Hf208": -0.05}, "spin_on_the_near_atoms_muB": 0.0, "shift_of_the_oxide's_bands_eV_by_distance_from_that_interface": {"5 Å": -0.06, "8 Å": -0.04, "10 Å": -0.04, "13 Å": -0.04, "15 Å": -0.03}}, "r²SCAN": {"oxide_edges_nearest_the_defect_in_the_clean_stack_eV": {"valence": -3.31}, "those_edges_as_the_layer_of_defects_shifts_them_eV": {"valence": -3.36, "conduction": 1.08}, "peaks_that_it_adds_in_that_gap": "none found", "bader_electrons_gained_by_the_electrode": 1.18, "bader_charges": {"Hf178": 2.62, "Ta12": 1.94, "Hf208": 2.64}, "their_changes_from_the_clean_stack": {"Hf178": -0.04, "Ta12": -0.06, "Hf208": -0.06}, "spin_on_the_near_atoms_muB": 0.0, "shift_of_the_oxide's_bands_eV_by_distance_from_that_interface": {"5 Å": -0.05, "8 Å": -0.04, "10 Å": -0.03, "13 Å": -0.03, "15 Å": -0.03}}, "PBEsol": {"oxide_edges_nearest_the_defect_in_the_clean_stack_eV": {"valence": -2.96}, "those_edges_as_the_layer_of_defects_shifts_them_eV": {"valence": -3.0, "conduction": 0.89}, "peaks_that_it_adds_in_that_gap": "none found", "bader_electrons_gained_by_the_electrode": 1.09, "bader_charges": {"Hf178": 2.5, "Ta12": 1.83, "Hf208": 2.52}, "their_changes_from_the_clean_stack": {"Hf178": -0.04, "Ta12": -0.07, "Hf208": -0.06}, "spin_on_the_near_atoms_muB": 0.0, "shift_of_the_oxide's_bands_eV_by_distance_from_that_interface": {"5 Å": -0.04, "8 Å": -0.03, "10 Å": -0.02, "13 Å": -0.02, "15 Å": -0.03}}}, "run_times": ["search of the defect's forms with the learned potential PET-MAD, 5 runs (312 to 314 atoms): 208 to 618 s each on 16 vCPUs (AMD EPYC, Intel Xeon).", "relaxation with r²SCAN, 23 runs (312 to 314 atoms): 172 to 1,991 s each on 32 vCPUs (AMD EPYC, Intel Xeon).", "single point with r²SCAN, 12 runs (312 to 314 atoms): 462 to 2,827 s each on 32 vCPUs (AMD EPYC, Intel Xeon).", "relaxations with a learned potential, and not DFT, 5 runs (312 to 314 atoms): 10 to 16 s each on one shared H100.", "single point with HSE06, 6 runs (312 to 314 atoms): 312 to 402 s each on one H200.", "single point with LAK, 6 runs (312 to 314 atoms): 1,444 to 3,982 s each on 32 vCPUs (AMD EPYC, Intel Xeon).", "single point with PBEsol, 6 runs (312 to 314 atoms): 758 to 2,177 s each on 32 vCPUs (AMD EPYC).", "survey of an interstitial's places with the learned potential PET-MAD, 2 runs (314 atoms): 251 to 412 s each on 16 vCPUs (AMD EPYC)."]}